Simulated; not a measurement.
{"formula": "Li3NiCoMnO6", "space_group": "C2", "property": "relaxed structure and ground state", "method": {"name": "LDA", "program": "dft", "in_general": "The crystal is relaxed with density functional theory in a plane-wave PAW code, using LDA, the local density approximation, with spin. DFT starts from a learned potential's guess (PET-MAD or PET-OMat) where that lies near the starting structure, and from the starting structure too where the guess goes far. A few collinear magnetic orders are tried wherever a moment survives, and the relaxation keeps the starting symmetry unless such an order lowers it. All this is at 0 K, for perfectly ordered crystals, without zero-point energy, spin–orbit coupling, a Hubbard U or long-range dispersion forces.", "caveats": ["Its PAW files were made for PBE, and in tests two programs' LDA formation energies typically differed by 0.01 eV per atom, and by 0.02 in oxides.", "The real crystal has Ni, Co and Mn mixed on one site. This is an ordered model of it."]}, "values": {"volume_Å3_per_atom": 7.87, "density_g_per_cm3": 5.09, "formation_energy_eV_per_atom": -1.836, "band_gap_eV": 0.58, "least_direct_gap_eV": 0.58, "magnetic_order": "antiferromagnetic", "net_spin_moment_μB_per_formula_unit": 0.0, "largest_atomic_spin_moment_μB": 2.25}, "structure": {"cell": {"a": 4.853, "b": 8.447, "c": 4.884, "beta": 109.43}, "sites": [["Li", "2a", 0, 0, 0], ["Li", "2a", 0, 0.3285, 0], ["Li", "2a", 0, 0.6708, 0], ["Ni", "2b", 0, 0.1643, 0.5], ["Co", "2b", 0, 0.8324, 0.5], ["Mn", "2b", 0, 0.4996, 0.5], ["O", "4c", 0.2268, 0.6659, 0.7275], ["O", "4c", 0.25, 0.4903, 0.2746], ["O", "4c", 0.2476, 0.3404, 0.7228]], "relaxed_in": "LDA", "starting_structure": "a calculated one from the Materials Project", "before_relaxation": {"space_group": "C2", "cell": {"a": 5.041, "b": 8.854, "c": 5.12, "beta": 108.85}, "sites": [["Li", "2a", 0, 0, 0], ["Li", "2a", 0, 0.3322, 0], ["Li", "2a", 0, 0.6652, 0], ["Ni", "2b", 0, 0.1656, 0.5], ["Co", "2b", 0, 0.8304, 0.5], ["Mn", "2b", 0, 0.4996, 0.5], ["O", "4c", 0.2273, 0.658, 0.7309], ["O", "4c", 0.2406, 0.496, 0.2742], ["O", "4c", 0.2451, 0.3435, 0.7255]]}}, "notes_on_the_results": {"notes": ["Relaxed Li₃NiCoMnO₆: space group C2, 12 atoms in the primitive cell, 7.87 Å³ per atom, 5.09 g/cm³", "Neighbours: Li1, Li2 and Li3 have 6 O at 1.99 to 2.12 Å [LiO₆ octahedron, angles 83 to 97°]. Ni has 6 O at 1.99 Å [NiO₆ octahedron, angles 83 to 96°]. Co has 6 O (4 at 1.89 and 2 at 1.90 Å) [CoO₆ octahedron, angles 84 to 93°]. Mn has 6 O (4 at 1.89 and 2 at 1.90 Å) [MnO₆ octahedron, angles 84 to 93°]. O1, O2 and O3 have 1 Mn at 1.89 to 1.90 Å, 1 Co at 1.89 to 1.90 Å, 3 Li at 1.99 to 2.12 Å and 1 Ni at 1.99 Å. The shortest Li–Li distance is 2.77 Å, Ni–Mn 2.80 Å, Li–Co 2.80 Å, Ni–Co 2.80 Å, Co–Mn 2.81 Å, Li–Ni 2.81 Å and Li–Mn 2.81 Å.", "Formation energy: −1.836 eV per atom, from bcc Li (space group Im-3m), ferromagnetic fcc Ni (space group Fm-3m), ferromagnetic hcp Co (space group P6_3/mmc), α-Mn (space group I-43m) and O₂ molecules.", "Magnetism: antiferromagnetic, with no net moment. Spins are opposed in half of the Mn–Ni pairs at 2.80 Å and in all at 2.83 Å. The spins form (1 1 −1) layers 1.2 to 2.4 Å apart, two up and two down. The moments within atomic spheres, whose radii are about 0.4 of each atom's shortest bond and so grow with it, are Ni ±1.38; Mn ±2.25; O1 ±0.10 and ±0.06; O2 ±0.10 and ±0.05; O3 ±0.06 μB.", "This is the lowest state found from 18 collinear starts. On the structure relaxed from parallel spins, rougher runs with fewer k-points give the states these energies in meV per Ni or Mn atom, by the share of pairs that are opposed: this order (2/3 of Mn–Ni at 2.81 Å, 2/3 of Ni–Ni at 4.86 Å, half of Mn–Ni at 4.89 Å and all of Ni–Ni at 4.90 Å), −14.6; 2/3 of Mn–Ni at 2.81 Å, 2/3 of Ni–Ni at 4.86 Å, half of Mn–Ni at 4.89 Å and none of Ni–Ni at 4.90 Å, −14.5; all of Mn–Ni at 2.81 Å, none of Ni–Ni at 4.86 Å, none of Mn–Ni at 4.89 Å and all of Ni–Ni at 4.90 Å, −14.1; Mn opposed to Ni (all of Mn–Ni at 2.81 Å, none of Ni–Ni at 4.86 Å, all of Mn–Ni at 4.89 Å and none of Ni–Ni at 4.90 Å), −13.6; parallel, 0. With each relaxed and with the full k-points, this state lies 24 meV per Ni or Mn atom below parallel spins. The list leaves out further states, from −13.6 up.", "This order strains the crystal by up to 0.5% and shifts atoms by up to 0.02 Å, which is averaged out in the structure above.", "Band gap (LDA): 0.58 eV, direct. That is in the zone of the magnetic cell, which is twice as large as the crystal's primitive cell and folds its bands."]}, "run_times": {"this_calculation": ["LDA single point, 21 runs: from 7 s (12 atoms, 5×5×5 k-mesh, light settings) to 59 s (24 atoms, 75 k-points, spin-polarised, light settings) on 4 vCPUs, summing to 7.5 min.", "LDA single point, 11 runs (spin-polarised): from 9 s (24 atoms, 96 k-points, light settings) to 36 s (24 atoms, 256 k-points) on 16 vCPUs, summing to 2.8 min.", "LDA relaxation, 5 runs (spin-polarised): from 9 s (12 atoms, 216 k-points, 6 steps) to 25 s (24 atoms, 108 k-points, 6 steps) on 16 vCPUs (AMD EPYC), summing to 85 s.", "LDA single point with band energies, 3 runs (24 atoms, 256 k-points, spin-polarised): from 19 s (bands at 24 k-points) to 61 s (bands at 379 k-points) on 16 vCPUs (AMD EPYC), summing to 1.8 min.", "Together these used 2.1 vCPU-hours."]}}